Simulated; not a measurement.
{"property": "formation energy and charge levels of a defect in a 2D semiconductor or insulator", "host": "monolayer WSe₂ (2H) under 4% biaxial tension", "formula": "WSe2", "defect": "Ge on a site of Se", "symbol": "Ge_Se", "series": ["Atoms on a site of Se, in monolayer WSe₂ under 4% biaxial tension, with what is put in changing", "Ge_Se in monolayer WSe₂, with the biaxial strain changing"], "method": "Plane-wave PAW DFT in our DFT code, on a free-standing monolayer that repeats only in its plane, with no symmetry and no vibrations. r²SCAN+rVV10 made 65 rough relaxations in a cell of 48 sites at one k-point, from different sites, remade bonds, random moves and net spins, and from the lowest neutral shapes among 120 relaxations in a learned potential. The search had no starts from the learned potential PET-MAD. In 3,051 other cases its starts gave a neutral form over 0.1 eV (4% of a typical gap) below the other first starts' in 1.0%, and such a form of another defect in 2.4%. That test covered only neutral states. r²SCAN+rVV10 relaxed the lowest few at each charge in the main cell of 108 sites at Γ, and HSE06, which has no dispersion here, relaxed the lowest few of those, and each charge's shape at the next. r²SCAN+rVV10 also tried HSE06's lowest. rev-vdW-DF2 relaxed only r²SCAN+rVV10's lowest, or failing that HSE06's. Each of these three functionals has its own lattice, which is strained and held. Forces were brought under 0.025 eV/Å. The charges from −2 to +2 were tried. The screened hybrid is a single point on HSE06's structure. It is r²SCAN with a share of exact exchange that follows the sheet's calculated screening, from 6% at short range to 100% at long range. Spin–orbit coupling is only in the values that name it, which are single points with any moment along the normal. Each listed charge's lowest state in the main cell was tested by our DFT code's search for lower electronic states. A charged cell is corrected to a lone defect by our own form of the dielectric-slab correction (after Komsa and others, Phys. Rev. X 4, 031044), with r²SCAN+rVV10's static polarisabilities and the far atoms' potentials.", "lab_check_and_known_error": "This kind missed its lab check for levels, sites and ionisation energies, and passed it for the type of doping. The levels were measured by tunnelling in Mo and W dichalcogenides on substrates, while these sheets are free, and are themselves uncertain by 0.1 to 0.35 eV. With spin–orbit shifts added, HSE06's one-electron levels missed 21 measured depths by 0.30 eV on average (14% of the gap, against a mark of 10%), mostly by being shallower, and ordered 87% of clearly different pairs rightly. Its charge transition levels missed 12 by 0.29 eV (15%), the screened hybrid's by 0.27 (14%), and both ordered only 55% rightly. HSE06 had the measured type of doping in 24 of 26 cases, and the site, shape or spin in 10 of 14, some of them measured on thicker crystals, and two hosts' ionisation energies missed by 3% on average. Before doubtful measurements were set aside those were 25 of 29, 10 of 15 and, for three hosts, 6%. No formation energy was checked against a measurement. In r²SCAN+rVV10, and mostly in Mo and W dichalcogenides, a cell about twice as large moved formation energies and levels by 0.02 eV on average (under 1% of the mean energy or gap), though a shallow carrier's can move by 0.2. In that functional VASP repeated 49 formation energies to 0.02 eV on average (0.7% of their mean size), and 99 levels to under 0.01 eV (0.3% of the gap). In 59 cases from across this kind, a search with three times the starts found an HSE06 state that was over 0.1 eV lower (4% of a typical gap) at 10 of 195 charges, by up to 0.85 eV, though at none in a Mo or W dichalcogenide.", "definitions": "A defect counts as named while its guests stay near their sites and no other atom leaves its own by most of a bond. Other defects of the same atoms, such as swaps, weren't searched in full. Charge transition levels are thermodynamic, between the lowest shapes and spins found at each charge, and include the weakly screened energy of charging a sheet in vacuum. Of the band gaps, only the screened hybrid's and G₀W₀'s have that energy too, so a level just beyond another method's edge (a negative depth) can be inside a free sheet's gap. The screened hybrid's depths can be a few tenths of an eV too large, as its gap is mostly wider than G₀W₀'s and lacks spin–orbit coupling. A substrate or a dielectric would narrow the gap, and make donors and acceptors shallower. A carrier spreads over the cell if its mean weight on the outer half of the atoms is over 60% of that on all. A charge that is only such a carrier isn't counted, and a method that doesn't hold a charge has no value for its levels. A defect that is positive at mid-gap acts as a donor, and one that is negative as an acceptor, while a neutral one may still be a deep trap. There two charges are given where a level lies within 0.1 eV, and a neutral defect's spread carrier counts as given up. The screening length is 2π times the in-plane polarisability. One-electron levels are Kohn–Sham eigenvalues above that method's valence band, aligned by the far atoms with no charge correction. They're among the ten bands on either side of the last filled one, less those that spread over the cell. Without spin or spin–orbit coupling each holds two electrons. HSE06's solid reservoirs have r²SCAN+rVV10's cells, which are scaled to its own minimum unless they hold layers, chains or molecules. In a limit that is rich in one of the host's elements, the monolayer sets the other's, and no further compound is considered. A method in which the monolayer is unstable against its elements has no such limits. Heights count from the bent sheet, and nearest atoms are in Å from the defect's middle, with z along the normal. Moments are Hirshfeld's. A small v is a vacancy.", "notes": ["At the charge +2, r²SCAN+rVV10 didn't hold a further hole at the defect.", "In HSE06 the level to the charge -2 lies well inside the conduction band, and isn't listed."], "host_values": {"lattice_constants_Å": {"HSE06": [3.419], "r²SCAN+rVV10": [3.431], "rev-vdW-DF2": [3.437]}, "bonds_in_HSE06_Å": {"W–Se": [2.55]}, "band_gap_eV": {"HSE06": 1.49, "screened hybrid": 1.95, "r²SCAN+rVV10": 1.12, "rev-vdW-DF2": 1.09, "r²SCAN+rVV10 with spin–orbit coupling": 0.96}, "valence_band_from_the_vacuum_eV": {"HSE06": -5.59, "screened hybrid": -5.85, "r²SCAN+rVV10": -5.4, "rev-vdW-DF2": -5.42, "r²SCAN+rVV10 with spin–orbit coupling": -5.26}, "static_screening_length_in_r²SCAN+rVV10_Å": 47.7, "formation_energy_eV_per_formula_unit": {"HSE06": -1.8, "r²SCAN+rVV10": -1.48, "rev-vdW-DF2": -1.35}}, "formation_energy_when_neutral_eV": {"from diamond-structure Ge and solid Se (P3_121)": {"HSE06": 2.66, "r²SCAN+rVV10": 2.64, "rev-vdW-DF2": 2.43}, "on the two limits": "They are lower bounds, since a guest's own compounds with the host's elements may form first, which can raise them by several eV.", "W-rich, with Ge from diamond-structure Ge": {"HSE06": 1.76, "r²SCAN+rVV10": 1.89, "rev-vdW-DF2": 1.75}, "Se-rich, with Ge from diamond-structure Ge": {"HSE06": 2.66, "r²SCAN+rVV10": 2.64, "rev-vdW-DF2": 2.43}}, "charge_with_the_Fermi_level_at_mid_gap": {"HSE06": "0", "screened hybrid": "0", "r²SCAN+rVV10": "0", "rev-vdW-DF2": "0"}, "charges_stable_within_the_gap": {"HSE06": [0, -1], "screened hybrid": [0, -1]}, "charge_transition_levels": [{"transition": "(+1/0)", "caution": "Some of these results are doubtful; see the notes after them.", "from_the_vacuum_eV": {"HSE06": -5.84}, "above_the_valence_band_eV": {"HSE06": -0.25}, "below_the_conduction_band_eV": {"HSE06": 1.73}, "notes_on_the_results": {"caution": ["The defect overlaps its images, so this value depends on the cell's size."]}}, {"transition": "(0/-1)", "from_the_vacuum_eV": {"HSE06": -4.3, "screened hybrid": -4.37, "r²SCAN+rVV10": -4.35, "rev-vdW-DF2": -4.33, "r²SCAN+rVV10 with spin–orbit coupling": -4.33}, "above_the_valence_band_eV": {"HSE06": 1.29, "screened hybrid": 1.48, "r²SCAN+rVV10": 1.06, "rev-vdW-DF2": 1.09, "r²SCAN+rVV10 with spin–orbit coupling": 0.93}, "below_the_conduction_band_eV": {"HSE06": 0.19, "screened hybrid": 0.48, "r²SCAN+rVV10": 0.06, "rev-vdW-DF2": 0.0, "r²SCAN+rVV10 with spin–orbit coupling": 0.03}}], "agreement_of_the_methods": "HSE06, r²SCAN+rVV10 and rev-vdW-DF2 agree on the sign of the formation energy from the elements, and span 0.23 eV, or 9% of the largest. HSE06, screened hybrid, r²SCAN+rVV10 and rev-vdW-DF2 agree on its charge at mid-gap. From the vacuum, the 4 functionals' (0/-1) levels span 0.07 eV, or 5% of HSE06's gap.", "states": [{"charge": 1, "method": "HSE06", "net_spin_μB": 1, "structure": "One Ge lies 0.44 Å inwards from a site of Se, with 3 W at 2.51 Å and 1 Se at 2.61 Å.", "largest_moments_μB": ["W 0.16", "W 0.12", "W 0.12"], "Bader_charges_e": ["Ge +0.05"], "one_electron_levels_in_the_gap_eV": {"HSE06": ["0.17: down, empty, 70% on W, 28% on Se"]}, "charge_correction_eV": 0.69, "nearest_atoms": ["Ge 0.00 0.00 1.19", "W -1.93 1.07 0.00", "W 1.93 1.07 0.00", "W 0.00 -2.20 -0.01", "Se 0.00 -0.01 -1.41", "Se -1.74 3.00 1.63", "Se 1.74 3.00 1.63", "Se 1.73 -3.02 1.64", "Se -1.73 -3.02 1.64", "Se 3.49 -0.01 1.64", "Se -3.49 -0.01 1.64"]}, {"charge": 0, "method": "HSE06", "net_spin_μB": 0, "structure": "One Ge lies 0.44 Å inwards from a site of Se, with 3 W at 2.50 Å and 1 Se at 2.61 Å.", "Bader_charges_e": ["Ge +0.04"], "one_electron_levels_in_the_gap_eV": {"HSE06": [], "r²SCAN+rVV10 with spin–orbit coupling": []}, "nearest_atoms": ["Ge 0.00 0.00 1.19", "W 0.00 -2.19 -0.01", "W 1.90 1.10 -0.01", "W -1.90 1.10 -0.01", "Se 0.00 0.00 -1.42", "Se -3.48 0.01 1.64", "Se -1.75 3.01 1.64", "Se 1.73 -3.01 1.63", "Se 3.48 0.01 1.63", "Se 1.74 3.01 1.64", "Se -1.74 -3.01 1.63"]}, {"charge": -1, "method": "HSE06", "net_spin_μB": 1, "structure": "One Ge lies 0.10 Å inwards from a site of Se, with 3 W at 2.57 Å.", "largest_moments_μB": ["Ge 0.54", "W 0.08", "W 0.08", "W 0.08"], "Bader_charges_e": ["Ge -0.08"], "one_electron_levels_in_the_gap_eV": {"HSE06": ["0.33: up, filled, 41% on W, 37% on Ge, 22% on Se", "0.10 (×2): down, filled, 70% on W, 24% on Se, 6% on Ge"], "r²SCAN+rVV10 with spin–orbit coupling": ["0.22: filled"]}, "charge_correction_eV": 0.68, "nearest_atoms": ["Ge 0.00 0.00 1.52", "W 0.00 -2.05 -0.02", "W -1.78 1.03 -0.02", "W 1.78 1.03 -0.02", "Se 0.00 0.00 -1.55", "Se -1.71 2.97 1.62", "Se 1.71 -2.97 1.62", "Se 3.43 0.00 1.62", "Se 1.71 2.97 1.62", "Se -3.43 0.00 1.62", "Se -1.71 -2.97 1.62"]}], "lowest_neutral_shapes_of_the_search": [{"method": "r²SCAN+rVV10, roughly, in the small cell", "above_the_lowest_eV": 0.0, "net_spin_μB": 0, "structure": "One Ge lies 0.44 Å inwards from a site of Se, with 3 W at 2.50 Å and 1 Se at 2.62 Å."}, {"method": "r²SCAN+rVV10, roughly, in the small cell", "above_the_lowest_eV": 1.08, "net_spin_μB": 0, "structure": "One Ge lies 0.31 Å outwards and 0.11 Å sideways from a site of Se, with 3 W at 2.67 and 2.76 (×2) Å."}], "run_times": ["r²SCAN+rVV10 single point in our DFT code (48 atoms): 34 s on 4 vCPUs (Intel Xeon).", "r²SCAN+rVV10 rough relaxations of the search, up to eight in turn, in our DFT code, 17 runs (48 atoms): 52 to 1,455 s each on 4 vCPUs (AMD EPYC 9755).", "relaxations with a learned potential, and not DFT (48 atoms): 2 s on one shared H100.", "r²SCAN+rVV10 single point in our DFT code, 5 runs (108 atoms): 76 to 152 s each on 16 vCPUs (AMD EPYC 9755, Intel Xeon, Intel Xeon 6975P-C).", "r²SCAN+rVV10 relaxation in our DFT code, 8 runs (108 atoms): 90 to 353 s each on 16 vCPUs (AMD EPYC 9755, Intel Xeon 6975P-C).", "HSE06 single point in our DFT code (108 atoms): 291 s on 16 vCPUs (AMD EPYC 9755).", "HSE06 relaxation in our DFT code, 8 runs (108 atoms): 13 to 29 s each on one H100.", "HSE06 search for a lower electronic state in our DFT code, 4 runs (108 atoms): 39 to 53 s each on one H100.", "screened hybrid single point in our DFT code (108 atoms): 25 s on one H100.", "screened hybrid single point with a search for a lower electronic state in our DFT code, 4 runs (108 atoms): 42 to 151 s each on one H100.", "rev-vdW-DF2 single point in our DFT code (108 atoms): 64 s on 16 vCPUs (Intel Xeon).", "rev-vdW-DF2 relaxation with a search for a lower electronic state in our DFT code, 4 runs (108 atoms): 91 to 386 s each on 16 vCPUs (AMD EPYC 9755).", "r²SCAN+rVV10 search for a lower electronic state in our DFT code, 3 runs (108 atoms): 469 to 770 s each on 16 vCPUs (AMD EPYC 9755).", "r²SCAN+rVV10 spin–orbit single point in our DFT code (108 atoms): 15 s on one H100.", "r²SCAN+rVV10 spin–orbit single point with a search for a lower electronic state in our DFT code, 3 runs (108 atoms): 20 to 38 s each on one H100."]}